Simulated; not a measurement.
{"material": "amorphous Sn₆₆Si₂₀Mg₁₄ oxide", "nominal_atomic_percent": {"Mg": 4.9, "O": 65.03, "Si": 6.99, "Sn": 23.08}, "how_its_cells_were_made": "The learned potential PET-MAD-S 1.6 cooled 6 melts of about 100 atoms (starting temperature 3200 to 3600 K) at 69 to 80 K/ps, with its pressure corrected to DFT's, to 45% of their starting temperature, and then to 300 K in a few ps. VASP, in r²SCAN+rVV10 without spin, then relaxed each glass's atoms and volume at 0 K. Springs kept the hot anions from pairing. So fast a quench leaves more disorder than a real glass has, and the composition may really crystallise or unmix.", "cell": "Number 2 of 6. One cell's values scatter about the glass's.", "atoms_in_the_cell": {"Mg": 5, "O": 65, "Si": 7, "Sn": 23}, "structure": {"method": "A learned potential's quench, last relaxed in r²SCAN+rVV10 by our DFT code.", "cubic_cell_side_angstrom": 10.913, "positions_angstrom": {"Mg": [[8.01, 9.17, 10.9], [1.37, 9.26, 6.17], [1.21, 5.21, 3.91], [2.64, 0.96, 9.78], [9.64, 6.42, 8.98]], "O": [[3.84, 0.66, 0.36], [3.21, 10.12, 6.6], [5.6, 3.02, 0.58], [9.29, 7.94, 10.19], [7.53, 2.05, 7.8], [9.54, 6.98, 7.06], [2.45, 8.12, 4.69], [10.78, 9.4, 7.57], [7.47, 8.87, 7.31], [7.53, 7.95, 1.87], [8.65, 10.6, 9.31], [7.99, 4.54, 6.7], [5.4, 5.95, 0.42], [6.86, 10.29, 3.54], [9.62, 0.47, 3.51], [1.86, 8.07, 1.31], [8.86, 10.82, 6.26], [3.54, 1.83, 8.2], [10.15, 2.0, 9.65], [3.33, 6.85, 9.75], [4.22, 10.53, 3.01], [8.2, 4.49, 9.73], [3.42, 9.9, 9.26], [6.63, 6.49, 8.38], [5.89, 0.5, 9.08], [10.4, 4.68, 8.34], [0.39, 4.05, 10.85], [7.63, 4.04, 1.67], [4.52, 8.64, 0.81], [0.2, 4.22, 2.52], [1.41, 1.6, 0.35], [5.18, 3.42, 6.19], [0.72, 6.95, 9.47], [0.98, 0.44, 5.52], [5.54, 6.28, 5.7], [7.1, 1.72, 2.43], [2.36, 8.0, 7.64], [2.16, 3.07, 6.0], [5.97, 0.43, 6.46], [3.88, 1.32, 5.18], [2.18, 5.44, 1.38], [9.24, 2.9, 4.58], [10.04, 2.11, 1.36], [0.09, 5.03, 5.48], [6.43, 8.82, 9.71], [2.74, 2.58, 3.0], [5.45, 3.53, 3.31], [2.2, 5.38, 7.8], [3.08, 5.16, 4.49], [10.4, 6.25, 1.02], [0.2, 10.14, 10.78], [10.87, 9.06, 4.86], [8.6, 10.69, 1.23], [1.32, 0.74, 8.37], [6.31, 10.33, 1.11], [10.38, 2.44, 6.97], [0.18, 6.8, 3.46], [1.39, 10.57, 2.56], [8.53, 7.6, 4.73], [8.74, 5.35, 3.59], [10.29, 8.82, 2.03], [5.24, 8.65, 4.56], [5.58, 3.94, 8.7], [4.49, 7.0, 2.7], [4.95, 8.43, 7.6]], "Si": [[0.08, 2.48, 0.06], [0.63, 5.07, 1.18], [3.53, 9.13, 7.86], [7.34, 0.16, 2.18], [2.13, 6.71, 8.7], [6.3, 3.1, 2.03], [6.39, 8.07, 8.27]], "Sn": [[10.08, 1.22, 5.27], [3.6, 6.8, 0.81], [5.08, 10.63, 4.83], [9.37, 8.79, 6.19], [9.23, 3.51, 2.75], [0.85, 4.13, 7.03], [5.03, 10.16, 10.48], [9.0, 3.28, 8.31], [0.15, 8.07, 0.16], [3.88, 3.28, 4.53], [10.47, 0.05, 1.8], [9.16, 7.2, 2.79], [9.14, 5.73, 5.54], [5.71, 8.69, 2.49], [7.46, 10.89, 7.78], [10.56, 10.82, 8.95], [2.4, 1.17, 6.66], [6.38, 4.57, 10.47], [5.43, 2.09, 7.77], [1.11, 8.54, 3.24], [2.93, 0.88, 2.09], [6.08, 5.04, 7.06], [4.06, 6.93, 4.63]]}}, "density": {"method": "The volume that VASP's r²SCAN+rVV10 gave after the learned potential's quench.", "known_error": "It was 4% from the measured density (root mean square) in 45 oxide glasses and dense films.", "g_per_cm3": 5.22}, "thermal_conductivity": {"method": "Calculated by the harmonic theory of Allen and Feldman, in r²SCAN+rVV10 without spin, by our plane-wave PAW DFT code. That relaxed the cell's atoms again at its volume, to 0.003 eV/Å, and found its force constants by perturbation theory, at 500 eV and Γ. They were interpolated to 4×4×4 wavevectors, with the long-ranged forces of the Born charges. A mode's diffusivity sums its couplings to the others by the heat flux, and we gave that sum's delta function a Gaussian's standard deviation of 1.2 meV, which is four spacings of the lower half of the modes. The modes have Bose–Einstein statistics, and the structure is frozen at every temperature. Anharmonicity, the long free paths of sound waves, any electrons' heat and a film's interfaces are left out.", "known_error": "It usually reads low, and it failed its check on films. For about 55 bulk oxide glasses at room temperature, it gave a median 0.8 of the measured value, and 0.65 to 1.1 for eight in ten. About a quarter of those were measured as diffusivities, which we multiplied by our own heat capacities. For 19 oxide and nitride films the median was 0.8 too, but that range was 0.5 to 1.6, and it predicted the changes between one laboratory's films no better than assuming none. In–Zn and In–Ga–Zn oxides read 0.45 to 0.75, and no oxide of Hf or Zr could be checked. Other temperatures are nearly unchecked, and the cold values can be much lower still, as Si₃N₄'s was at 100 K.", "at_300_k_w_per_m_k": 0.724, "along_x_y_and_z_at_300_k_w_per_m_k": [0.679, 0.804, 0.69], "by_temperature_w_per_m_k": {"100 K": 0.396, "150 K": 0.529, "200 K": 0.618, "250 K": 0.68, "300 K": 0.724, "400 K": 0.779, "500 K": 0.81, "600 K": 0.829}}, "dielectric_response": {"method": "Perturbation theory in r²SCAN+rVV10 by our DFT code, on a shifted 2×2×2 mesh, with the ions' part from the harmonic modes at Γ. One soft mode can dominate that part in a cell.", "known_error": "These weren't themselves checked against measurements. In 356 oxide cells both constants were a median 2% above those of a method in VASP, whose static constant erred by about 25% against measured oxides. That one was 1.6 to 1.8 times too high for five of nine films with much La or Zr, and only 0.4 to 0.6 of the four highest measured constants, those of Nb₂O₅, SrTa₂O₆, LaLuO₃ and a bismuth borate.", "electronic_dielectric_constant": 3.56, "static_dielectric_constant": 10.8, "mean_born_charges_e": {"Mg": 2.13, "O": -1.94, "Si": 3.35, "Sn": 3.98}}, "run_times": ["r²SCAN+rVV10 relaxation, perturbation theory with a field and Allen–Feldman sums in our DFT code (100 atoms): 575 s on 16 vCPUs (AMD EPYC)."]}